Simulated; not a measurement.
{"formula": "Ni3VS4", "space_group": "P-43m", "property": "magnetocrystalline anisotropy and orbital moments", "method": {"name": "r²SCAN with spin–orbit coupling, by second variation with a local stand-in for r²SCAN's exchange–correlation kernel in the spins' response", "program": "dft", "known_error": "We haven't tested its orbital moments against measurements."}, "notes": ["Orbital moments are means over a site's atoms, within atomic spheres, in second variation, and positive where parallel to the atom's spin.", "The finest k-mesh has 256 points, with 88 empty bands and a smearing of 0.1 eV.", "The remaining notes are on the crystal's structure and ground state.", "Without a U, r²SCAN can turn an insulating sulfide or selenide with moments into a metal, as r²SCAN did GaV₄S₈ in our tests, though most such metals had no gap in HSE06 either.", "r²SCAN can give a metal moments that are too large, or that the real one lacks, and can choose the wrong order."], "values": {"anisotropy_constant_MJ_per_m3": null, "spin_magnetisation_T": 0.24, "orbital_moments_μB": {"spins along a": {"Ni": 0.052, "V": -0.003}}}, "structure": {"cell": {"a": 5.24}, "sites": [["Ni", "3c", 0, 0.5, 0.5], ["V", "1b", 0.5, 0.5, 0.5], ["S", "4e", 0.2582, 0.2582, 0.2582]], "relaxed_in": "r²SCAN", "starting_structure": "a calculated one from the Open Quantum Materials Database"}, "ground_state": {"method": "r²SCAN", "program": "dft", "energy_above_hull_meV_per_atom": 5, "magnetic_order": "ferromagnetic"}, "notes_on_the_results": {"notes": ["Spin–orbit coupling is added to the collinear state by second variation. In r²SCAN the spin moments within atomic spheres are Ni 0.77, S 0.10 μB.", "The crystal and its order are cubic, so to second order in the coupling no direction is favoured. The fourth-order constant that is left isn't calculated. In a metal it is usually some hundredths of a MJ/m³, but can be much more where an atom has a large orbital moment."]}, "run_times": {"this_property": ["r²SCAN single point with force-theorem magnetic anisotropy (8 atoms, 256 k-points, spin-polarised): 67 s on 4 vCPUs (AMD EPYC)."]}}